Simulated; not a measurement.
{"formula": "K2MgZrMo4O16", "space_group": "C2/m", "property": "effective masses", "method": {"name": "r²SCAN without spin–orbit coupling or phonons, as the bare bands' conductivity masses, averaged over each edge's carriers at 300 K", "program": "The DFT code and BoltzTraP2 26.3.1", "known_error": "We have no test on bands as narrow as its holes', whose masses depend strongly on the functional, and whose real carriers often hop as small polarons, while in our tests the electrons' masses of 12 semiconductors were 8% off HSE06's."}, "notes": ["A carrier's mass is the harmonic mean over directions.", "The distance to the next band is the least at one k-point, among the states within 0.1 eV of the edge.", "Values are capped at 50 mₑ. A heavier mass is only rough, and the interpolation's noise can make it far too light.", "The calculated cell is nearly 2 copies of a smaller one. That folds the bands, so the next band can be the same one, brought from another wavevector.", "The remaining notes are on the crystal's structure and ground state.", "In a wide-gap oxide of Ti, V, Nb, Ta, Mo or W, the gap in r²SCAN is typically 0 to 15% below the measured edge of absorption, by our tests."], "values": {"electron_mass_mₑ": 1.8, "electron_masses_by_direction_mₑ": {"along b": 0.65, "at 17° from the normal to the bc plane": 18, "at 17° from c": 44}, "electron_density_of_states_mass_mₑ": 4.0, "effective_density_of_conduction_states_at_300_K_per_cm3": 2e+20, "distance_to_the_next_conduction_band_eV": 0.31, "hole_mass_mₑ": 7.5, "hole_masses_by_direction_mₑ": {"along b": 2.8, "at 21° from the normal to the ab plane": 24, "at 2° from [10−1]": "over 50"}, "hole_density_of_states_mass_mₑ": 8.0, "effective_density_of_valence_states_at_300_K_per_cm3": 5.7e+20, "distance_to_the_next_valence_band_eV": 0.11}, "structure": {"cell": {"a": 17.466, "b": 5.783, "c": 10.024, "beta": 125.11}, "sites": [["K", "4i", 0.2438, 0, 0.2563], ["Mg", "2a", 0, 0, 0], ["Zr", "2d", 0, 0.5, 0.5], ["Mo", "4i", 0.1299, 0, 0.8015], ["Mo", "4i", 0.3748, 0, 0.7129], ["O", "4i", 0.0891, 0, 0.9241], ["O", "4i", 0.2499, 0, 0.9254], ["O", "4i", 0.2538, 0, 0.5954], ["O", "4i", 0.4133, 0, 0.5774], ["O", "8j", 0.0857, 0.2489, 0.1669], ["O", "8j", 0.0893, 0.2538, 0.6732]], "relaxed_in": "r²SCAN", "starting_structure": "a calculated one from the Materials Project"}, "ground_state": {"method": "r²SCAN", "program": "dft", "energy_above_hull_meV_per_atom": 1, "magnetic_order": "none"}, "notes_on_the_results": {"notes": ["Holes: 2.80 mₑ along b, 23.9 at 21° from the normal to the ab plane and 290 at 2° from [10−1], with a harmonic mean of 7.47. Their density-of-states mass, with all bands and valleys, is 8.00 mₑ. At the edge's own wavevector, the next band lies 0.28 eV lower. Among the states within 0.1 eV of the edge, that vertical distance falls to about 0.11 eV."]}, "run_times": {"this_property": ["r²SCAN single point with band energies, 5 runs (24 atoms, 24 k-points): from 8 s (bands at 40 k-points) to 43 s (bands at 217 k-points) on 16 vCPUs (Intel Xeon), summing to 2.5 min.", "BoltzTraP2, band interpolation and Boltzmann transport (24 atoms, 8 bands, 484 irreducible k-points): 7 s on 4 vCPUs (AMD EPYC).", "Together these used 41 vCPU-minutes."]}}